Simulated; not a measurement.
{"formula": "Gd2Fe17C3", "space_group": "R-3m", "property": "Bader charges", "method": {"name": "r²SCAN, with Bader's analysis of the density", "program": "our DFT code", "known_error": "In our tests on over 100 crystals, our DFT code's and VASP's mean charges of an element differed by 0.01 e in the median, and by about 0.3 e at most, in perchlorates, where our DFT code's match a calculation with all the electrons."}, "notes": ["Sites are numbered by element in the order of the structure's list, and are given only where an element's atoms differ by 0.05 e or more.", "A Bader charge is not an oxidation state: in a salt it's usually smaller, and in an alloy it also counts how the atoms share the space.", "Our own script averages the atoms' charges, and gives any maximum of the density on a bond between two like atoms of a non-metal or metalloid to those atoms.", "Electrons between the atoms, as in an electride, count as an atom's unless the density has a maximum there.", "The remaining notes are on the crystal's structure and ground state.", "r²SCAN puts the magnetic metals Cr, Fe and Co too low in energy beside many of their compounds, so one that has been made can seem unstable, most of all where that element is among its competing phases.", "r²SCAN can give a metal moments that are too large, or that the real one lacks, and can choose the wrong order."], "structure": {"cell": {"a": 8.737, "c": 12.545}, "sites": [["Gd", "6c", 0, 0, 0.3415], ["Fe", "6c", 0, 0, 0.0958], ["Fe", "9d", 0.5, 0, 0.5], ["Fe", "18f", 0.2835, 0, 0], ["Fe", "18h", 0.1623, 0.8377, 0.1795], ["C", "9e", 0.5, 0, 0]], "relaxed_in": "r²SCAN", "starting_structure": "a calculated one from the Materials Project"}, "values": {"mean_charges_e": {"Gd": 1.62, "Fe": 0.06, "C": -1.4}, "charges_of_unlike_sites_e": {"Fe1": 0.09, "Fe2": -0.08, "Fe3": 0.09, "Fe4": 0.08}, "mean_basin_volumes_Å3": {"Gd": 16.0, "Fe": 12.5, "C": 10.5}}, "ground_state": {"method": "r²SCAN", "program": "our DFT code", "energy_above_hull_meV_per_atom": 37, "magnetic_order": "ferrimagnetic"}, "run_times": {"this_property": ["Our DFT code, r²SCAN single point with Bader charges (22 atoms, 400 k-points, spin-polarised): 98 s on 16 vCPUs (AMD EPYC)."]}}